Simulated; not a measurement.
{"formula": "Au4GaSn2Sb", "space_group": "P2/m", "property": "Mössbauer parameters", "of": {"nucleus": "197Au"}, "method": {"name": "r²SCAN", "program": "dft", "known_error": "Those of linear gold(I) were 11 to 38% too small, and those of square-planar gold(III) up to 1.9 mm/s off, most of all where the measured one is near zero."}, "notes": ["Spin–orbit coupling is left out, which can move the gradients at and beside Au, Sn and Sb. In our tests it moved some heavy elements' by next to nothing, and Bi's in Bi₂Se₃ by over half.", "Where the asymmetry is near 1, the signs and Vzz's axis say little.", "The line was fitted to shifts from −1.47 to +2.45 mm/s, so one outside that range may be further off."], "values": {"sites": {"Au1": {"isomer_shift_mm_per_s": null, "quadrupole_splitting_mm_per_s": 1.35, "Vzz_1e21_V_per_m2": 11.0, "asymmetry": 1.0}, "Au2": {"isomer_shift_mm_per_s": null, "quadrupole_splitting_mm_per_s": -0.57, "Vzz_1e21_V_per_m2": -5.07, "asymmetry": 0.65, "Vzz_axis": "along its bonds to Sb and Sn"}}}, "structure": {"cell": {"a": 6.731, "b": 4.148, "c": 6.843, "beta": 112.36}, "sites": [["Au", "2m", 0.241, 0, 0.7559], ["Au", "2n", 0.2303, 0.5, 0.232], ["Ga", "1a", 0, 0, 0], ["Sn", "1f", 0, 0.5, 0.5], ["Sn", "1g", 0.5, 0, 0.5], ["Sb", "1e", 0.5, 0.5, 0]], "relaxed_in": "r²SCAN", "starting_structure": "a calculated one from the Alexandria database"}, "ground_state": {"method": "r²SCAN", "program": "dft", "energy_above_hull_meV_per_atom": 66, "magnetic_order": "none"}, "notes_on_the_results": {"notes": ["The parameters are for atoms at rest. Velocities are for the γ ray of 77.3 keV. The splitting has the sign of eQVzz, for the ground level's tabulated quadrupole moment Q of +547 mb (Stone, IAEA, INDC(NDS)-0833, 2021). A site's number counts its element's sites in the structure's order.", "At Au1 the isomer shift comes out as +4.91 mm/s.", "At Au1 the asymmetry is so near 1 that the quadrupole splitting and Vzz have no sign.", "At Au2 the isomer shift comes out as +4.80 mm/s.", "By Löwdin's projections in the DFT code, Au1's d orbitals hold 9.61 electrons, and dxy + dx²−y² − (dxz + dyz)/2 − dz² is +0.03, with z along the axis of Vzz; Au2's d orbitals hold 9.61 electrons, and dxy + dx²−y² − (dxz + dyz)/2 − dz² is +0.01, with z along the axis of Vzz. These counts move charge from anions to cations, so they compare only between sites with like neighbours, and to about 0.03 electron. A positive imbalance makes Vzz more positive, but uneven p orbitals, which aren't counted, often outweigh it.", "The isomer shift is against a source in Pt, from the density at the nucleus by a straight line that is fitted to the measured shifts of 12 sites. It misses those by nearly a fifth of their range, so the shift isn't given as a value."]}, "run_times": {"this_property": ["r²SCAN single point with electric field gradients (8 atoms, 2,200 k-points): 74 s on 16 vCPUs (Intel Xeon).", "r²SCAN single point with electric field gradients on a coarser k-mesh as a check (8 atoms, 1,056 k-points): 40 s on 4 vCPUs (Intel Xeon).", "r²SCAN single point (8 atoms, 490 k-points): 14 s on 16 vCPUs (AMD EPYC).", "Together these used 26 vCPU-minutes."]}}